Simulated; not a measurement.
{"formula": "MnNi4Au", "space_group": "F-43m", "property": "optical response and colour of a metal", "method": {"name": "r²SCAN", "program": "dft", "known_error": "In our tests on 21 metals, its reflectance near 633 nm missed the measured one by 4 percentage points in the median, but by 19 to 28 in copper, TiN and AuAl₂, and in an earlier test by 38 in VN."}, "notes": ["The spectrum is that of independent particles, without local fields or spin–orbit coupling. The free electrons' damping isn't calculated, but taken as 0.1 eV. The transitions between bands are smeared by 0.1 eV, and their lifetimes, which would smooth peaks and dips, are left out.", "A reflectance is a flat surface's at normal incidence, and the colour is that of its mirror reflection in daylight. They and ε are means over polarisations. The film is free-standing and has that mean ε, and the sunlight is AM1.5G. The sphere is far smaller than the wavelength, and a value for a range is a mean over photon energy. The dip is the lowest clear local minimum from 390 to 750 nm, and its place is only rough.", "These are the figures of the magnetic order that is given, and can change much with that order. The plasma energy and colour can be far off if the moments are false.", "The lowest plasmon is taken as the first energy at which ε₁ rises through zero with an ε₂ under 2, or under 5 if that zero is sharp.", "The remaining notes are on the crystal's structure and ground state.", "r²SCAN can give a metal moments that are too large, or that the real one lacks, and can choose the wrong order."], "structure": {"cell": {"a": 6.66}, "sites": [["Mn", "4a", 0, 0, 0], ["Ni", "16e", 0.6249, 0.6249, 0.6249], ["Au", "4c", 0.25, 0.25, 0.25]], "relaxed_in": "r²SCAN", "starting_structure": "a calculated one from the Alexandria database"}, "values": {"unscreened_plasma_energy_of_free_electrons_eV": 4.82, "lowest_plasmon_eV": null, "interband_onset_eV": null, "reflectance_percent": {"450 nm": 54, "550 nm": 58, "633 nm": 62, "650 nm": 63}, "permittivity_at_633_nm": {"ε1": -7.8, "ε2": 19}, "dip_in_reflectance": {"wavelength_nm": 410, "reflectance_percent": 51}, "interband_ε2": {"0.5 eV": 97, "0.75 eV": 34, "1 eV": 29, "1.25 eV": 31, "1.5 eV": 27, "2 eV": 19, "3 eV": 13, "5 eV": 4.9}, "plasmonic_quality_−ε1/ε2_at_633_nm": 0.41, "colour_CIELAB": {"L*": 81, "a*": 2, "b*": 4, "C*": 5}, "sunlight_absorbed_by_an_opaque_piece_percent": 35, "daylight_through_a_10_nm_film_percent": 25, "absorption_of_a_small_sphere_in_water_um2_per_um3": {"400 to 700 nm": 17, "700 to 1350 nm": 4.7}, "mean_interband_ε2_from_800_to_2500_nm": 36}, "ground_state": {"method": "r²SCAN", "program": "dft", "energy_above_hull_meV_per_atom": 87, "magnetic_order": "ferromagnetic"}, "notes_on_the_results": {"notes": ["The mean ε₁ first rises through zero at 7.87 eV, but with an ε₂ of 2.5 that is too damped to count as a plasmon. With such a loss a zero counts only if its width is under a fifth of its energy, and this one's width is 2.71 eV. The mean ε has no plasmon up to 24 eV.", "Up to 8 eV, the mean ε₂ of the transitions between bands has a local peak of 4.7 at 6.3 eV. It is already over 1 at 0.3 eV, the lowest energy that is looked at, so no onset is given.", "The absorption of a small sphere of it in water has no strong, clear peak between 0.5 and 5 eV, but rises to 108 μm² per μm³ by 5 eV. The sphere's plasmon needs ε₁ near −3.5 and a small ε₂."]}, "run_times": {"this_property": ["r²SCAN single point with independent-particle optics (6 atoms, 11×11×11 k-mesh, 108 bands, k·p interpolation between the k-points, spin-polarised): 82 s on 4 vCPUs (AMD EPYC)."]}}